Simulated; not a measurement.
{"formula": "ScNiSi", "space_group": "Pnma", "property": "phonon spectrum", "method": {"name": "harmonic phonons by finite displacements in r²SCAN", "program": "The DFT code for the forces and phonopy 4.13 for the interpolation, with our own scripts for the force constants and sums", "known_error": "In our tests on crystals that r²SCAN makes metals without moments, the entropy at 298 K was typically 2% from the measured one and at worst 13% too low (13 crystals), the highest optical frequency at Γ, without any longitudinal shift, typically 4% and at worst 14% (14), and the zone's boundary wasn't tested."}, "notes": ["The force constants are from frozen waves at 10 distinct wavevectors, on a superlattice that is at least 12 Å across.", "The electrons are smeared by 0.15 eV, which weakens any anomaly that comes from the Fermi surface.", "The sums over the modes are given whether or not the crystal survives to each temperature, and leave out anharmonicity, thermal expansion and the electrons' part.", "The k-points can move a metal's low modes far: in our tests a denser mesh raised one by half in one metal, and made a large imaginary one real in another.", "An instability that the Fermi surface causes between the calculated wavevectors could be missed, as could a weak one to a uniform strain.", "The Debye temperature is that of a Debye spectrum with the same mean frequency, and can lie far from the usual one, which rests on the sound waves.", "The dispersion's lines are in the reciprocal axes of the conventional cell, and run from Γ up to the wave that doubles the primitive cell. A point with * is interpolated, which is least sure for the lowest branches, and can make a real mode imaginary.", "Wavevectors q are in the reciprocal axes of the conventional cell."], "values": {"has_imaginary_modes": false, "highest_frequency_cm-1": 397, "optical_frequencies_at_gamma_cm-1": [101, 130, 143, 152, 153, 155, 158, 165, 174, 194, 195, 197, 199, 200, 204, 212, 222, 222, 227, 248, 250, 293, 302, 303, 323, 328, 330, 332, 350, 365, 371, 375, 394], "frequencies_at_zone_boundary_cm-1": {"q = (1/2, 0, 0)": [84, 84, 86, 86, 128, 128, 143, 143, 155, 155, 179, 179, 202, 202, 206, 206, 208, 208, 220, 220, 227, 227, 229, 229, 287, 287, 315, 315, 330, 330, 341, 341, 370, 370, 384, 384], "q = (0, 0, 1/2)": [86, 86, 103, 103, 147, 147, 147, 147, 148, 148, 168, 168, 186, 186, 190, 190, 205, 205, 211, 211, 232, 232, 247, 247, 294, 294, 315, 315, 330, 330, 342, 342, 366, 366, 385, 385], "q = (0, 1/2, 1/2)": [94, 94, 133, 133, 147, 147, 159, 159, 169, 169, 174, 174, 187, 187, 188, 188, 207, 207, 220, 220, 222, 222, 242, 242, 282, 282, 314, 314, 331, 331, 348, 348, 371, 371, 397, 397], "q = (0, 1/2, 0)": [94, 94, 133, 133, 151, 151, 162, 162, 171, 171, 175, 175, 189, 189, 195, 195, 200, 200, 214, 214, 222, 222, 233, 233, 288, 288, 310, 310, 341, 341, 344, 344, 373, 373, 394, 394], "q = (1/2, 0, 1/2)": [112, 112, 114, 114, 121, 121, 129, 129, 147, 147, 177, 177, 190, 190, 205, 205, 212, 212, 225, 225, 232, 232, 234, 234, 280, 280, 309, 309, 334, 334, 336, 336, 370, 370, 383, 383], "q = (1/2, 1/2, 1/2)": [120, 120, 120, 120, 156, 156, 156, 156, 168, 168, 168, 168, 192, 192, 192, 192, 209, 209, 209, 209, 219, 219, 219, 219, 301, 301, 301, 301, 340, 340, 340, 340, 383, 383, 383, 383], "q = (1/2, 1/2, 0)": [123, 123, 123, 123, 154, 154, 154, 154, 174, 174, 174, 174, 196, 196, 196, 196, 213, 213, 213, 213, 221, 221, 221, 221, 295, 295, 295, 295, 343, 343, 343, 343, 382, 382, 382, 382]}, "dispersion_cm-1": {"(ζ, 0, 0)": {"ζ = 0": [0, 0, 0, 101, 130, 143, 152, 153, 155, 158, 165, 174, 194, 195, 197, 199, 200, 204, 212, 222, 222, 227, 248, 250, 293, 302, 303, 323, 328, 329, 332, 350, 365, 371, 375, 394], "ζ = 1/4*": [45, 47, 84, 98, 118, 137, 140, 153, 155, 157, 170, 188, 190, 198, 200, 202, 205, 206, 216, 216, 226, 227, 239, 253, 283, 292, 313, 319, 329, 331, 332, 348, 366, 374, 376, 391], "ζ = 1/2": [84, 84, 86, 86, 128, 128, 143, 143, 155, 155, 179, 179, 202, 202, 206, 206, 208, 208, 220, 220, 227, 227, 229, 229, 287, 287, 315, 315, 330, 330, 341, 341, 370, 370, 384, 384]}, "(0, ζ, 0)": {"ζ = 0": [0, 0, 0, 101, 130, 143, 152, 153, 155, 158, 165, 174, 194, 195, 197, 199, 200, 204, 212, 222, 222, 227, 248, 250, 293, 302, 303, 323, 328, 329, 332, 350, 365, 371, 375, 394], "ζ = 1/4*": [63, 94, 103, 138, 139, 140, 147, 160, 165, 171, 176, 182, 182, 185, 192, 193, 193, 204, 208, 210, 219, 221, 244, 250, 289, 299, 311, 313, 333, 335, 339, 345, 369, 381, 384, 387], "ζ = 1/2": [94, 94, 133, 133, 151, 151, 162, 162, 171, 171, 175, 175, 189, 189, 195, 195, 200, 200, 214, 214, 222, 222, 233, 233, 288, 288, 310, 310, 341, 341, 344, 344, 373, 373, 394, 394]}, "(0, 0, ζ)": {"ζ = 0": [0, 0, 0, 101, 130, 143, 152, 153, 155, 158, 165, 174, 194, 195, 197, 199, 200, 204, 212, 222, 222, 227, 248, 250, 293, 302, 303, 323, 328, 329, 332, 350, 365, 371, 375, 394], "ζ = 1/4*": [46, 55, 80, 105, 136, 138, 145, 147, 154, 158, 166, 180, 186, 192, 196, 201, 203, 205, 208, 213, 226, 232, 248, 248, 294, 298, 307, 320, 329, 330, 336, 347, 365, 368, 379, 391], "ζ = 1/2": [86, 86, 103, 103, 147, 147, 147, 147, 148, 148, 168, 168, 186, 186, 190, 190, 205, 205, 211, 211, 232, 232, 247, 247, 294, 294, 315, 315, 330, 330, 342, 342, 366, 366, 385, 385]}}, "density_of_states": {"bin_width_cm-1": 20, "percent_of_modes": [0, 0, 0, 1, 3, 4, 6, 8, 10, 12, 12, 7, 2, 0, 6, 5, 7, 4, 6, 6]}, "mean_frequency_cm-1": 230, "mean_frequency_by_element_cm-1": {"Sc": 213, "Ni": 174, "Si": 303}, "debye_temperature_of_the_mean_frequency_K": 441, "widest_gap_cm-1": 25, "branch_groups": [{"branches": 24, "range_cm-1": [0, 255], "kinetic_energy_percent": {"Ni": 46, "Sc": 43, "Si": 10}}, {"branches": 8, "range_cm-1": [280, 350], "kinetic_energy_percent": {"Si": 77, "Sc": 15}}, {"branches": 4, "range_cm-1": [365, 397], "kinetic_energy_percent": {"Si": 82}}], "zero_point_energy_meV_per_atom": 42.8, "vibrational_free_energy_meV_per_atom": {"50 K": 43, "100 K": 41, "200 K": 29, "298 K": 6, "600 K": -102, "1000 K": -305}, "vibrational_entropy_J_per_K_mol_atoms": {"50 K": 1.2, "100 K": 6.2, "200 K": 17.3, "298 K": 25.7, "600 K": 42.1, "1000 K": 54.6}, "isochoric_heat_capacity_J_per_K_mol_atoms": {"50 K": 3.5, "100 K": 11.6, "200 K": 19.7, "298 K": 22.3, "600 K": 24.2, "1000 K": 24.7}, "isochoric_specific_heat_at_298_K_J_per_g_K": 0.508, "mean_on_site_force_constant_N_per_m": {"Sc": 130, "Ni": 118, "Si": 163}, "rms_displacement_along_one_axis_at_298_K_Å": {"Sc": 0.072, "Ni": 0.078, "Si": 0.072}, "rms_displacement_along_one_axis_at_0_K_Å": {"Sc": 0.044, "Ni": 0.043, "Si": 0.048}, "rms_displacement_by_axis_at_298_K_Å": {"Sc": {"a": 0.07, "b": 0.074, "c": 0.073}, "Ni": {"a": 0.091, "b": 0.071, "c": 0.071}, "Si": {"a": 0.079, "b": 0.066, "c": 0.072}}}, "structure": {"cell": {"a": 6.413, "b": 3.987, "c": 6.909}, "sites": [["Sc", "4c", 0.0075, 0.25, 0.203], ["Ni", "4c", 0.3172, 0.25, 0.9211], ["Si", "4c", 0.1989, 0.25, 0.5936]], "relaxed_in": "r²SCAN", "starting_structure": "a calculated one from the Materials Project"}, "ground_state": {"method": "r²SCAN", "program": "dft", "energy_above_hull_meV_per_atom": 0, "magnetic_order": "none"}, "notes_on_the_results": {"notes": ["The zone's boundary is listed only where a wave doubles the cell. The softest mode there has 63% of its kinetic energy on Ni, 20% on Si and 17% on Sc, and moves the atoms mostly along c. Ni moves furthest."]}, "run_times": {"this_property": ["r²SCAN single point (12 atoms, 512 k-points): 31 s on 4 vCPUs (AMD EPYC).", "r²SCAN single point, 68 runs: from 25 s (12 atoms, 512 k-points) to 4.7 min (48 atoms, 128 k-points) on 16 vCPUs, summing to 1.7 h.", "phonopy, phonon spectrum and thermal properties from given force constants (12 atoms): 2 s on 4 vCPUs (AMD EPYC).", "phonopy, phonon density of states from given force constants (12 atoms): 2 s on 4 vCPUs (AMD EPYC).", "phonopy, phonon dispersion from given force constants (12 atoms): 2 s on 4 vCPUs (AMD EPYC).", "Together these used 28 vCPU-hours."]}}